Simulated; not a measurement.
{"formula": "Fe2As", "space_group": "P4/nmm", "property": "relaxed structure and ground state", "method": {"name": "BLYP", "program": "dft", "in_general": "The crystal is relaxed with density functional theory in a plane-wave PAW code, using BLYP, a GGA functional, with spin. DFT starts from a learned potential's guess (PET-MAD or PET-OMat) where that lies near the starting structure, and from the starting structure too where the guess goes far. A few collinear magnetic orders are tried wherever a moment survives, and the relaxation keeps the starting symmetry unless such an order lowers it. All this is at 0 K, for perfectly ordered crystals, without zero-point energy, spin–orbit coupling, a Hubbard U or long-range dispersion forces."}, "structure": {"origin_choice": 2, "cell": {"a": 3.913, "c": 5.685}, "sites": [["Fe", "2a", 0.75, 0.25, 0], ["Fe", "2c", 0.25, 0.25, 0.2815], ["As", "2c", 0.25, 0.25, 0.7239]], "relaxed_in": "BLYP", "starting_structure": "a measured one from the Crystallography Open Database", "before_relaxation": {"space_group": "P4/nmm", "origin_choice": 2, "cell": {"a": 3.627, "c": 5.973}, "sites": [["Fe", "2a", 0.75, 0.25, 0], ["Fe", "2c", 0.25, 0.25, 0.33], ["As", "2c", 0.25, 0.25, 0.735]]}}, "values": {"volume_Å3_per_atom": 14.51, "density_g_per_cm3": 7.12, "formation_energy_eV_per_atom": 0.058, "band_gap_eV": 0.0, "magnetic_order": "antiferromagnetic", "net_spin_moment_μB_per_formula_unit": 0.0, "largest_atomic_spin_moment_μB": 2.64}, "measured": ["Measured at an unlisted temperature: a = 3.627 Å and c = 5.973 Å (Arkiv foer Kemi, Mineralogi och Geologi, B 12, 1, 1935; COD 1011298). Cells that old were often given in kX units, and so may be 0.2% too short. The relaxed volume is 10.8% larger. In the measured cell, the relaxed fractional coordinates put every atom within 0.29 Å of its measured place. One Fe atom's 4 nearest Fe in the measured crystal lie at a mean of 2.68 Å, and in the relaxed one the same atoms lie at a mean of 2.53 Å. Either the calculation or the measurement may be at fault, since published coordinates are often much less sure than the cell."], "notes_on_the_results": {"notes": ["Relaxed Fe₂As: space group P4/nmm, 6 atoms in the primitive cell, 14.51 Å³ per atom, 7.12 g/cm³", "Neighbours: Fe1 has 4 As at 2.51 Å and 8 Fe (4 at 2.53 and 4 at 2.77 Å) [FeAs₄ tetrahedron, angles 103 to 113°]. Fe2 has 5 As (1 at 2.52 and 4 at 2.77 Å) and 4 Fe at 2.53 Å [1 more As at 3.17 Å]. As has 9 Fe (4 at 2.51, 1 at 2.52 and 4 at 2.77 Å).", "DFT ends in this structure both from the starting structure and from a learned potential's guess.", "Formation energy: 0.058 eV per atom, from ferromagnetic bcc Fe (space group Im-3m) and grey As (space group R-3m).", "Magnetism: antiferromagnetic, with no net moment. Spins are parallel out to 2.77 Å, and opposed in all of the Fe2–Fe2 pairs at 3.72 Å and in none of the Fe1–Fe1 pairs at 3.91 Å. The spins form (001) layers 1.6 to 2.5 Å apart, three up and three down. The moments within atomic spheres, whose radii are about 0.4 of each atom's shortest bond and so grow with it, are Fe1 ±1.92, Fe2 ±2.64 μB.", "This is the lowest state found from 32 collinear starts. On one structure close to the final one, rougher runs with fewer k-points give the states these energies in meV per Fe, by the share of pairs that are opposed: this order (none of Fe1–Fe2 at 2.53 Å and all of Fe2–Fe2 at 3.72 Å), −9.7; parallel, 0; half of Fe1–Fe2 at 2.53 Å and all of Fe2–Fe2 at 3.72 Å, +136. With each relaxed and with the full k-points, this state lies 7.5 meV per Fe below parallel spins.", "Band gap (BLYP): none, so it is a metal. The density of states at the Fermi level, averaged over about 0.1 eV, is 0.80 per eV per atom."]}, "run_times": {"this_calculation": ["BLYP single point, 32 runs: from 5 s (6 atoms, 512 k-points, spin-polarised, light settings) to 42 s (12 atoms, 250 k-points, spin-polarised, light settings) on 4 vCPUs, summing to 7.9 min.", "BLYP single point (24 atoms, 128 k-points, spin-polarised, light settings): 25 s on 16 vCPUs (AMD EPYC).", "BLYP relaxation, 3 runs (6 atoms, spin-polarised): from 11 s (192 k-points, 6 steps) to 20 s (490 k-points, 7 steps) on 4 vCPUs (Intel Xeon), summing to 45 s.", "BLYP relaxation, 2 runs (12 atoms, spin-polarised): 22 s (256 k-points, 7 steps) and 35 s (240 k-points, 9 steps) on 16 vCPUs (AMD EPYC).", "BLYP single point, 9 runs (spin-polarised, light settings): from 14 s to 2.5 min (both of those: 12 atoms, 196 k-points) on 4 vCPUs, summing to 11 min.", "BLYP single point, 2 runs (12 atoms, spin-polarised, light settings): 42 s (250 k-points) and 49 s (192 k-points) on 16 vCPUs (AMD EPYC).", "BLYP single point, with its SCF unconverged (12 atoms, 250 k-points, spin-polarised, light settings): 4.5 min on 4 vCPUs (Intel Xeon).", "BLYP single point with band energies (12 atoms, 486 k-points, bands at 126 k-points, spin-polarised): 19 s on 16 vCPUs (AMD EPYC).", "Together these used 2.5 vCPU-hours."]}}